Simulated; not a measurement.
{"formula": "In2Te3", "space_group": "I4_1md", "property": "second-order optical susceptibility", "method": {"name": "r²SCAN perturbation theory to third order, for the electrons at low frequency with the ions held, on the structure from r²SCAN+rVV10", "program": "The DFT code, with our own scripts for the figures over directions", "known_error": "In our tests on CdTe, ZnGeP₂, GaAs and ZnO, whose gaps in r²SCAN are under 1.5 eV, the largest entries were 1.2, 1.2, 1.35 and 3.2 times those measured with infrared light (ZnO's by Zu et al., arXiv:2304.14532), and a smaller entry was far rougher."}, "notes": ["The response has local fields but no excitons, and keeps r²SCAN's own gap, which is about 1.7 eV on its k-mesh, though a mesh can miss the band edges.", "d is half of χ⁽²⁾, in Voigt's notation with x, y and z along a, b and c. Symmetry, and Kleinman's at low frequency, gives the entries that aren't listed, and all change sign in the inverted crystal.", "A powder's d is Kurtz and Perry's root mean square over orientations, which ignores phase matching. The largest d is a size, without its sign.", "The values leave out spin–orbit coupling.", "The remaining notes are on the crystal's structure and ground state.", "The gap in r²SCAN+rVV10 is typically 20 to 30% too narrow, by our tests.", "With spin–orbit coupling a gap in r²SCAN+rVV10 is usually too narrow, so it needn't be nearer the real one than the gap without."], "caution": "The crystal's structure or ground state is in some doubt; see the notes after the results.", "structure": {"cell": {"a": 8.071, "c": 12.424}, "sites": [["In", "8b", 0, 0.2342, 0], ["Te", "4a", 0, 0, 0.6119], ["Te", "8b", 0, 0.2385, 0.2251]], "relaxed_in": "r²SCAN+rVV10", "starting_structure": "a calculated one from the Alexandria database"}, "values": {"powder_d_pm_per_V": 9.35, "largest_d_with_pump_and_harmonic_polarised_alike_pm_per_V": 18.8, "light_polarised_for_that_d": "along c", "d_pm_per_V": {"d33": 18.8, "d31": -7.92}, "refractive_indices_for_light_polarised": {"across c": 2.603, "along c": 2.493}, "miller_ratio_pm_per_V": 0.054}, "ground_state": {"method": "r²SCAN+rVV10", "program": "dft", "energy_above_hull_meV_per_atom": 39, "magnetic_order": "none"}, "notes_on_the_results": {"notes": ["Miller's ratio is the powder's d over the cube of the mean linear susceptibility. The run bounds its own numerical error at 0.01 pm/V in an entry of d.", "The remaining notes are on the crystal's structure and ground state.", "The crystal lies 39 meV per atom above another structure of this formula, one from our own calculations in space group Cc."]}, "run_times": {"this_property": ["r²SCAN DFPT Raman tensors and χ⁽²⁾ with their ground state (10 atoms, 3×3×3 k-mesh, 6×6×6 k-mesh for the density and further k-points of its own for the field's response): 7.0 min on 16 vCPUs (AMD EPYC)."]}}